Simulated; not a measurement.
{"formula": "BaCoP", "space_group": "Cmce", "property": "electron–phonon coupling and superconductivity", "method": {"name": "An attempt at harmonic phonons and their coupling to the electrons by linear response in r²SCAN, without spin–orbit coupling, and then at the isotropic Eliashberg equations, with an assumed μ* of 0.13, the conventional value (arXiv:cond-mat/9604124), which we take at the phonons' root mean square energy", "program": "dft", "known_error": "In our tests on 39 superconductors it gave 0.3 to 5.5 times the measured transition temperature, and typically 1.3 times, on 20 its λ was typically 1.5 times the value inferred from experiment, and a few metals that hardly superconduct, or don't, got transitions of up to 12 K."}, "notes": ["The remaining notes are on the crystal's structure and ground state.", "r²SCAN puts the magnetic metals Cr, Fe and Co too low in energy beside many of their compounds, so one that has been made can seem unstable, most of all where that element is among its competing phases.", "r²SCAN can give a metal moments that are too large, or that the real one lacks, and can choose the wrong order."], "caution": "Some of these results are doubtful; see the notes after them.", "values": {"electron_phonon_coupling_lambda": null, "superconducting_temperature_K": null}, "structure": {"cell": {"a": 9.925, "b": 7.383, "c": 7.366}, "sites": [["Ba", "8d", 0.1852, 0, 0], ["Co", "8f", 0, 0.1184, 0.3806], ["P", "8f", 0, 0.1733, 0.6727]], "relaxed_in": "r²SCAN", "starting_structure": "a calculated one from the Open Quantum Materials Database"}, "ground_state": {"method": "r²SCAN", "program": "dft", "energy_above_hull_meV_per_atom": 34, "magnetic_order": "antiferromagnetic"}, "notes_on_the_results": {"notes": ["No value is given. The ground state has moments, which a run in PBEsol didn't keep, and this calculation is of the crystal without them.", "The run's numbers follow all the same. They may be far off.", "The DFT code relaxed the crystal again in r²SCAN, where its volume is 1.1% smaller. Linear response gave its harmonic phonons and their coupling to the electrons, on a mesh that stands for a supercell 12 Å wide. The electrons' smearing of 0.4 eV, with which the phonons were calculated, can hide a weak charge-density wave. For the sums over the Fermi surface, the phonons and their coupling were interpolated onto a much denser mesh.", "Coupling: λ = 0.30, with 0.45 states per eV per atom at r²SCAN's Fermi level. The phonons that couple have a logarithmic mean of 20.3 meV and a root mean square of 26.9 meV, so λ⟨ω²⟩ = 220 meV². That product goes inversely as the mass of the atoms that move, so it weighs light atoms most, and compares the strength of scattering only between crystals of like masses. The highest phonon is 59.6 meV.", "Phonons under 24.8 meV give half of λ. By wavevector, the 41% of the zone that couples most strongly gives half. The three lowest of the 36 branches give 6%. By the atoms that move, Ba gives 0.09, Co gives 0.09 and P gives 0.12.", "Transition: the isotropic Eliashberg equations give none down to 0.1 K with an assumed repulsion of μ* = 0.13, and 0.11 K with 0.10. The anisotropic equations, which let the gap vary over the Fermi surface as it can in a clean crystal, and follow the density of states away from the Fermi level, give 0.21 K.", "The coupling makes the electrons 1 + λ = 1.30 times as heavy, and with that their heat capacity over the temperature is γ = 4.16 mJ/(mol K²) per formula unit. The bands alone give a plasma energy of E = 1.7 eV and a Fermi speed of v = 0.23 × 10⁶ m/s, in the mean over directions. With no isotropic transition, no gap, penetration depth or coherence length is given.", "With an eighth of the points on the mesh for the Fermi surface, λ comes out within 1%. The density of states on the mesh for the Fermi surface is 5% below the converged one, so λ is probably about as much too low. The figure that is given for the states at the Fermi level is the converged one, and not the mesh's. The phonons' own mesh wasn't refined. At q = (0, 0, 0.5), q = (0.5, 0.5, 0) and q = (1, 0, 0.5) in the reciprocal axes of the cell that is given, where a distortion would double the primitive cell, the phonons are merely interpolated, so an instability there could be missed.", "The remaining notes are on the crystal's structure and ground state.", "In its magnetic order, a distortion strains the crystal by up to 0.3% and shifts atoms by up to 0.01 Å, which is averaged out in the structure that is given."]}, "run_times": {"this_property": ["r²SCAN single point (12 atoms, 36 k-points): 7 s on 4 vCPUs (Intel Xeon).", "r²SCAN single point (12 atoms, 384 k-points): 19 s on 16 vCPUs (Intel Xeon).", "r²SCAN relaxation (12 atoms, 144 k-points, 5 steps): 9 s on 16 vCPUs (AMD EPYC).", "r²SCAN DFPT electron–phonon coupling with its ground state, Boltzmann resistivity and Eliashberg equations (12 atoms, 216 k-points, 8-point q-mesh, 4,096-point fine k- and q-mesh): 81 min on 60 vCPUs (Intel Xeon).", "Together these used 81 vCPU-hours."]}}